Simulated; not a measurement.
{"formula": "CaSc2Cu9", "space_group": "R-3m", "property": "relaxed structure and formation energy", "method": {"name": "r²SCAN", "program": "dft", "known_error": "On alloys and other crystals with few anions or none in our tests, it missed measured formation enthalpies by 0.05 eV per atom and volumes by 1.5% on average. Its competing phases and elements may have used any of our builds. Put on one zero, their energies agreed within 0.13 meV per atom in nine of ten, but about one magnetic run in fifty ended in another state."}, "notes": ["A learned potential took the relaxation's first steps, and DFT finished it. No distortion of lower symmetry was looked for, except any that an order of spins or orbitals brings, so the crystal may be unstable against one.", "The hull is built from a list of measured and predicted phases of these elements, in the same method. Most of those were relaxed by a learned potential and then loosely by DFT, which in a few left the potential's cell as it was.", "In our tests the cohesive energies of 22 transition metals missed by 0.4 eV per atom on average, and a compound carries its elements' errors in proportion.", "The states at the Fermi level are averaged over about 0.1 eV.", "A label such as Cu1 counts that element's sites, in the structure's order.", "The formation energy is relative to fcc Ca, hcp Sc (ferromagnetic in r²SCAN, unlike the real metal; the moments lower that metal by about 40 meV per Sc atom) and fcc Cu.", "Our list of phases has no other structure of this formula, so none was compared."], "structure": {"cell": {"a": 5.021, "c": 24.202}, "sites": [["Ca", "3a", 0, 0, 0], ["Sc", "6c", 0, 0, 0.1439], ["Cu", "3b", 0, 0, 0.5], ["Cu", "6c", 0, 0, 0.3328], ["Cu", "18h", 0.1657, 0.8343, 0.2488]], "relaxed_in": "r²SCAN", "before_relaxation": {"source": "a calculated one from the Alexandria database", "space_group": "R-3m", "cell": {"a": 5.087, "c": 24.4}, "sites": [["Ca", "3a", 0, 0, 0], ["Sc", "6c", 0, 0, 0.1442], ["Cu", "3b", 0, 0, 0.5], ["Cu", "6c", 0, 0, 0.3329], ["Cu", "18h", 0.1653, 0.8347, 0.2484]]}}, "values": {"formation_energy_eV_per_atom": -0.17, "energy_above_hull_meV_per_atom": 22, "cohesive_energy_eV_per_atom": 3.94, "band_gap_eV": 0.0, "states_at_fermi_level_per_eV_per_atom": 0.64, "unenhanced_sommerfeld_coefficient_mJ_per_K2_per_mol_of_atoms": 1.52, "density_g_per_cm3": 6.62, "volume_Å3_per_atom": 14.68, "magnetic_order": "none", "dimensions_of_bonding": 3, "is_polar": false, "nearest_neighbours_Å": {"Cu–Cu": 2.46, "Sc–Cu": 2.89, "Ca–Cu": 2.9}, "neighbours": {"Ca": "18 Cu (6 at 2.90 and 12 at 3.24 Å) and 2 Sc at 3.48 Å", "Sc": "12 Cu (6 at 2.89, 3 at 2.92 and 3 at 2.95 Å), 3 Sc at 3.10 Å and 1 Ca at 3.48 Å", "Cu1": "6 Cu at 2.46 Å and 6 Sc at 2.95 Å [icosahedron]", "Cu2": "9 Cu (3 at 2.49, 3 at 2.52 and 3 at 2.90 Å) and 3 Ca at 2.90 Å", "Cu3": "7 Cu at 2.46 to 2.53 Å, 3 Sc (2 at 2.89 and 1 at 2.92 Å) and 2 Ca at 3.24 Å [icosahedron]"}, "lowest_mixture_of_other_formulas": [{"formula": "Sc2Cu7", "space_group": "C2/m", "share_of_atoms": 0.75, "formation_energy_eV_per_atom": -0.219, "structure_is_from": "our own calculations"}, {"formula": "CaCu5", "space_group": "P6/mmm", "share_of_atoms": 0.125, "formation_energy_eV_per_atom": -0.115, "structure_is_from": "the Materials Project"}, {"formula": "CaCu", "space_group": "P2_1/m", "share_of_atoms": 0.125, "formation_energy_eV_per_atom": -0.108, "structure_is_from": "the Materials Project"}], "energy_above_that_mixture_meV_per_atom": 22}, "notes_on_the_results": {"notes": ["The relaxed crystal is itself among the listed phases, one from Alexandria.", "No lower state came from starting with parallel or opposed spins."]}, "run_times": {"relaxation_and_ground_state": ["The learned potential PET-MAD, first guess at the structure, which DFT may not use (12 atoms): 12 s on 4 vCPUs (Intel Xeon).", "r²SCAN single point, 8 runs (12 atoms): from 10 s (256 k-points, light settings) to 26 s (196 k-points, spin-polarised, light settings) on 4 vCPUs (AMD EPYC), summing to 2.2 min.", "r²SCAN single point, 4 runs (24 atoms, spin-polarised, light settings): from 14 s (98 k-points) to 25 s (128 k-points) on 16 vCPUs (AMD EPYC), summing to 77 s.", "r²SCAN relaxation, 2 runs (12 atoms): 11 s (256 k-points, 5 steps) and 12 s (500 k-points, 4 steps) on 16 vCPUs (AMD EPYC).", "r²SCAN single point with band energies (12 atoms, 256 k-points, bands at 150 k-points): 12 s on 16 vCPUs (AMD EPYC).", "Together these used 40 vCPU-minutes."]}}